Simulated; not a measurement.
{"material": "amorphous La₀.₈Ti₀.₂O₁.₆ on GaN", "family": "amorphous insulators on GaN and silicon carbide", "design": {"channel": "GaN", "host": "La", "guest": "Ti", "share": 0.2, "nitrogen": 0}, "what": "one cell of amorphous La₀.₈Ti₀.₂O₁.₆", "formula": "La28Ti7O56", "method": "Quenched from the melt with the learned potential PET-MAD, which also gave the vibrations, and relaxed with its cell in r²SCAN (our DFT code). The gap with vibrations is from one snapshot, so its difference from the gap at rest is noisy. A gap is at Γ. It passes over one filled level for every 20 anions, and up to as many empty ones that are spread over fewer than ten atoms. The optical permittivity is from r²SCAN in VASP.", "check_against_measurements": {"summary": "Barriers for holes were compared with 18 photoemission values from three groups, mostly of simple oxides on GaN. A change of insulator within one group's values was 0.63 eV off, against 1.03 eV for predicting no change, but among the metal oxides alone it was hardly better than predicting no change. Barriers for electrons failed the same check (1.6 eV off, no better than no change), and oxynitrides, the interface's own dipole and the other properties are unchecked.", "properties": {"barrier for holes": {"bar": "missed, with an error in a change of 0.63 eV, where 0.5 was allowed and predicting no change gives 1.03", "least_change_taken_as_resolved": "0.65 eV"}}, "failed": {"barrier for electrons": "an error in a change of 1.63 eV, against a bar of 0.50 and 1.60 for predicting no change"}}, "known_limit": "Against 12 measured cases on GaN and SiC, ten of this method's conduction edges were within about 0.8 eV, as often high as low. MgO's was about 3 eV too low, and that of an oxide of Al and Ti 1.5 eV too high. So a change in the barrier for electrons between insulators was no better than predicting none.", "caveats": ["By our own rule, a cell is partly crystallised if its cations' strongest Bragg peak is over half a perfect crystal's. Glassy ones have 0.15 to 0.4 of it, and some lie between.", "The hybrid's gaps of these glasses can miss those of real films by about 2 eV either way. Silica's is 9.9 eV against a measured 8.9 (Afanas'ev and Stesmans, 2000), and MgO's barriers on GaN are 2.3 eV for holes and 0.1 for electrons, against a measured 1.2 and 2.8 (Supardan and colleagues, 2019)."], "quench_ps": 14.1, "partly_crystallised": false, "density_g_cm3": 5.598, "optical_permittivity_zz": 4.18, "gap_ev": {"r2scan": 4.013, "hse06": 5.041, "dielectric_dependent_pbe0": 5.689, "dielectric_dependent_pbe0_with_vibrations": 5.392}, "cations": {"La": {"anions_around": 6.714, "median_bond_angstrom": 2.476}, "Ti": {"anions_around": 4.429, "median_bond_angstrom": 1.837}}, "largest_force_left_ev_angstrom": 0.053, "structure_from_learned_potential": {"lattice_angstrom": [[11.458, 0.0, 0.0], [0.0, 11.458, 0.0], [0.0, 0.0, 11.458]], "sites_fractional": [["O", 0.3065, 0.3061, 0.2062], ["O", 0.7088, 0.1314, 0.7071], ["O", 0.4148, 0.0374, 0.6248], ["La", 0.7707, 0.5001, 0.5978], ["O", 0.8209, 0.6201, 0.4128], ["La", 0.1145, 0.9016, 0.2755], ["La", 0.3735, 0.7249, 0.0534], ["La", 0.3162, 0.0281, 0.836], ["O", 0.0137, 0.7418, 0.7863], ["O", 0.0183, 0.9415, 0.4516], ["O", 0.4446, 0.5017, 0.0934], ["O", 0.7222, 0.0769, 0.0657], ["O", 0.5444, 0.6764, 0.9386], ["La", 0.3096, 0.6736, 0.3995], ["La", 0.607, 0.5964, 0.3112], ["O", 0.4707, 0.8198, 0.5282], ["O", 0.7647, 0.5465, 0.7929], ["O", 0.6167, 0.8245, 0.7619], ["O", 0.667, 0.3274, 0.6018], ["La", 0.6147, 0.2446, 0.4069], ["La", 0.6364, 0.9559, 0.6175], ["O", 0.7973, 0.8037, 0.9983], ["O", 0.9002, 0.9865, 0.266], ["Ti", 0.4542, 0.4676, 0.564], ["O", 0.3017, 0.2439, 0.7697], ["O", 0.907, 0.5868, 0.0378], ["O", 0.4872, 0.1326, 0.2879], ["La", 0.5212, 0.9213, 0.295], ["O", 0.816, 0.8366, 0.6013], ["O", 0.6974, 0.7815, 0.2365], ["La", 0.8404, 0.1393, 0.8824], ["O", 0.2929, 0.6149, 0.8598], ["O", 0.9933, 0.4795, 0.2937], ["O", 0.675, 0.9835, 0.4223], ["O", 0.4421, 0.3101, 0.5215], ["La", 0.0301, 0.8751, 0.9503], ["Ti", 0.3603, 0.4558, 0.2171], ["O", 0.7061, 0.5723, 0.1345], ["O", 0.9132, 0.217, 0.2035], ["O", 0.7896, 0.3515, 0.9864], ["La", 0.3022, 0.1803, 0.3782], ["Ti", 0.859, 0.0777, 0.1483], ["O", 0.5178, 0.0803, 0.8835], ["O", 0.4724, 0.9375, 0.1042], ["La", 0.8278, 0.8413, 0.3918], ["La", 0.6005, 0.9064, 0.9571], ["Ti", 0.9797, 0.5861, 0.4103], ["O", 0.1187, 0.9935, 0.8152], ["O", 0.2409, 0.8274, 0.6254], ["Ti", 0.805, 0.7088, 0.123], ["La", 0.6213, 0.4895, 0.9539], ["La", 0.5098, 0.2435, 0.7364], ["O", 0.2602, 0.5768, 0.2205], ["La", 0.9868, 0.1455, 0.4044], ["La", 0.45, 0.701, 0.7529], ["La", 0.0082, 0.9259, 0.6537], ["O", 0.1446, 0.1025, 0.2642], ["O", 0.5821, 0.5565, 0.5246], ["La", 0.8287, 0.4043, 0.1806], ["O", 0.8725, 0.9506, 0.8245], ["La", 0.9473, 0.4414, 0.8865], ["La", 0.2983, 0.4154, 0.8974], ["O", 0.4746, 0.4606, 0.7228], ["Ti", 0.8088, 0.2269, 0.6191], ["La", 0.1095, 0.2513, 0.6971], ["La", 0.0796, 0.6013, 0.1398], ["La", 0.4762, 0.1689, 0.0703], ["O", 0.2895, 0.1429, 0.0083], ["O", 0.4459, 0.73, 0.2645], ["O", 0.9946, 0.5399, 0.559], ["La", 0.1505, 0.6225, 0.6912], ["O", 0.8852, 0.3396, 0.6982], ["La", 0.8033, 0.7472, 0.7938], ["O", 0.3915, 0.8473, 0.8832], ["O", 0.1296, 0.4417, 0.7695], ["O", 0.1221, 0.4237, 0.0293], ["O", 0.6629, 0.3917, 0.2917], ["La", 0.1215, 0.2182, 0.0821], ["O", 0.4227, 0.492, 0.3604], ["O", 0.4973, 0.325, 0.9287], ["O", 0.9349, 0.7481, 0.2092], ["O", 0.3282, 0.5721, 0.5758], ["O", 0.1694, 0.7968, 0.0962], ["O", 0.0976, 0.6948, 0.3823], ["O", 0.9417, 0.1242, 0.6241], ["Ti", 0.3474, 0.9148, 0.5473], ["O", 0.8163, 0.2412, 0.4582], ["O", 0.0119, 0.2425, 0.891], ["O", 0.9726, 0.0517, 0.0415], ["O", 0.1496, 0.219, 0.4987], ["O", 0.3049, 0.9418, 0.393]]}, "structure_after_r2scan": {"lattice_angstrom": [[11.545, 0.085, -0.109], [0.085, 11.318, -0.359], [-0.109, -0.359, 11.637]], "sites_fractional": [["O", 0.2697, 0.3208, 0.2378], ["O", 0.7115, 0.1221, 0.713], ["O", 0.4297, 0.0414, 0.6532], ["La", 0.7727, 0.487, 0.5966], ["O", 0.818, 0.6091, 0.404], ["La", 0.0948, 0.9126, 0.2471], ["La", 0.3657, 0.7287, 0.0723], ["La", 0.335, 0.0616, 0.8509], ["O", 0.0333, 0.7364, 0.7662], ["O", 0.0201, 0.9345, 0.4342], ["O", 0.4376, 0.4666, 0.1149], ["O", 0.7501, 0.0581, 0.0483], ["O", 0.511, 0.6819, 0.9403], ["La", 0.3016, 0.6905, 0.4145], ["La", 0.5961, 0.5876, 0.3014], ["O", 0.4709, 0.826, 0.5347], ["O", 0.7835, 0.5551, 0.7889], ["O", 0.6186, 0.8304, 0.7799], ["O", 0.6661, 0.312, 0.6063], ["La", 0.6201, 0.2413, 0.4016], ["La", 0.6368, 0.9431, 0.622], ["O", 0.7693, 0.7808, 0.9978], ["O", 0.8848, 0.001, 0.2717], ["Ti", 0.4618, 0.4746, 0.5542], ["O", 0.307, 0.2546, 0.7659], ["O", 0.8956, 0.5732, 0.053], ["O", 0.4858, 0.1419, 0.2792], ["La", 0.5168, 0.9267, 0.3015], ["O", 0.8198, 0.8335, 0.5991], ["O", 0.6923, 0.778, 0.2423], ["La", 0.8409, 0.1362, 0.8807], ["O", 0.2784, 0.6065, 0.838], ["O", 0.9866, 0.458, 0.2831], ["O", 0.6677, 0.9975, 0.4329], ["O", 0.4439, 0.3129, 0.5203], ["La", 0.1051, 0.8751, 0.9125], ["Ti", 0.3397, 0.4615, 0.2316], ["O", 0.6911, 0.5689, 0.1262], ["O", 0.921, 0.2137, 0.1797], ["O", 0.7776, 0.3476, 0.9728], ["La", 0.3008, 0.1882, 0.3863], ["Ti", 0.882, 0.0627, 0.1363], ["O", 0.5254, 0.0968, 0.9216], ["O", 0.4647, 0.9024, 0.1103], ["La", 0.8284, 0.8413, 0.3889], ["La", 0.6012, 0.9095, 0.9747], ["Ti", 0.9702, 0.5598, 0.4101], ["O", 0.1462, 0.0269, 0.7693], ["O", 0.2409, 0.8301, 0.6], ["Ti", 0.7949, 0.7029, 0.1247], ["La", 0.6306, 0.5104, 0.9284], ["La", 0.5144, 0.2553, 0.7264], ["O", 0.257, 0.598, 0.2235], ["La", 0.9861, 0.1552, 0.4049], ["La", 0.4225, 0.7126, 0.762], ["La", 0.0255, 0.9162, 0.6308], ["O", 0.1444, 0.109, 0.2697], ["O", 0.5972, 0.5307, 0.498], ["La", 0.8156, 0.3961, 0.167], ["O", 0.914, 0.9463, 0.8306], ["La", 0.948, 0.4359, 0.8921], ["La", 0.2907, 0.4153, 0.9023], ["O", 0.5038, 0.4839, 0.7072], ["Ti", 0.8068, 0.2134, 0.6206], ["La", 0.106, 0.2273, 0.7046], ["La", 0.069, 0.6016, 0.1544], ["La", 0.4945, 0.2339, 0.0775], ["O", 0.3051, 0.2038, 0.0096], ["O", 0.4432, 0.7323, 0.2823], ["O", 0.9805, 0.5057, 0.5534], ["La", 0.1443, 0.5889, 0.6746], ["O", 0.8808, 0.3175, 0.7151], ["La", 0.8232, 0.7634, 0.7945], ["O", 0.3208, 0.8597, 0.889], ["O", 0.1167, 0.4283, 0.7744], ["O", 0.1242, 0.4332, 0.0338], ["O", 0.6444, 0.3611, 0.2561], ["La", 0.1248, 0.2322, 0.0986], ["O", 0.4094, 0.5002, 0.3701], ["O", 0.5048, 0.353, 0.9091], ["O", 0.9263, 0.7563, 0.2109], ["O", 0.3354, 0.5831, 0.579], ["O", 0.1623, 0.7852, 0.0887], ["O", 0.0858, 0.6671, 0.3998], ["O", 0.9377, 0.1093, 0.6068], ["Ti", 0.3529, 0.9298, 0.5576], ["O", 0.8218, 0.2613, 0.4659], ["O", 0.011, 0.2337, 0.9109], ["O", 0.0176, 0.0086, 0.069], ["O", 0.1482, 0.2139, 0.5096], ["O", 0.3249, 0.9677, 0.4084]]}, "run_times": ["r²SCAN and HSE06 on the channel's crystal in our DFT code (4 atoms): 11 s on 16 vCPUs (Intel Xeon).", "melt, quench and vibrations of the glass with PET-MAD, 6 runs (91 atoms): 893 to 1,368 s each on 4 vCPUs (AMD EPYC, Intel Xeon).", "r²SCAN relaxation of the glass in our DFT code, 6 runs (91 atoms): 183 to 804 s each on 16 vCPUs (AMD EPYC, Intel Xeon).", "levels of the glass in our DFT code, once with HSE06 and twice with dielectric-dependent PBE0, 6 runs (91 atoms): 216 to 385 s each on 16 vCPUs (AMD EPYC).", "melt and quench of the insulator on the channel with PET-MAD, 10 runs (281 atoms): 567 to 2,138 s each on 16 vCPUs (AMD EPYC, Intel Xeon).", "r²SCAN relaxation of the stack in our DFT code, 10 runs (371 atoms): 647 to 1,999 s each on 16 vCPUs (AMD EPYC, Intel Xeon)."]}